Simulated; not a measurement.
{"formula": "Ba3Ca4Sn4", "space_group": "Immm", "property": "refractive index and optical absorption", "method": {"name": "r²SCAN by independent particles, moved to HSE06's gap, without excitons, local fields, phonons or spin–orbit coupling", "program": "dft", "known_error": "In our tests on 54 crystals with direct gaps over 1.2 eV, it missed the refractive index measured below the gap by 3% on average, while Abbe numbers were about a quarter too high, and absorption near the edge was often only half the measured."}, "notes": ["Coordinates of k are in the reciprocal axes of the conventional cell."], "caution": "The crystal's structure or ground state is in some doubt; see the notes after the results.", "structure": {"cell": {"a": 5.335, "b": 8.456, "c": 17.888}, "sites": [["Ba", "2a", 0, 0, 0], ["Ba", "4j", 0.5, 0, 0.3899], ["Ca", "8l", 0, 0.2907, 0.326], ["Sn", "4h", 0, 0.1799, 0.5], ["Sn", "4i", 0, 0, 0.2109]], "relaxed_in": "r²SCAN", "starting_structure": "a calculated one from the Alexandria database"}, "values": {"refractive_index_at_long_wavelengths": 3.74, "electronic_permittivity": 14.0, "refractive_index_at_589_nm": 4.64, "refractive_index_at_589_nm_by_polarisation": {"along a": 3.86, "along b": 5.49, "along c": 4.44}, "birefringence_at_long_wavelengths": 0.453, "birefringence_at_589_nm": 1.631, "abbe_number": null, "onset_of_direct_absorption_at_1_per_μm_eV": 0.61, "onset_above_band_gap_eV": 0.23, "onset_of_direct_absorption_at_10_per_μm_eV": 1.39, "direct_absorption_at_589_nm_per_μm": 56, "efficiency_of_an_ideal_solar_cell_0.5_μm_thick_by_direct_absorption_percent": 7.4}, "ground_state": {"method": "r²SCAN", "program": "dft", "energy_above_hull_meV_per_atom": 12, "magnetic_order": "none"}, "notes_on_the_results": {"notes": ["Every transition is moved up by 0.13 eV, which makes the least direct gap 0.47 eV, as in HSE06. The band gap in HSE06 is 0.38 eV, and without phonons nothing is absorbed between the two.", "The transition across r²SCAN's least direct gap, at the zone-boundary point k = (0, 0.5, 0.5), is forbidden or nearly so: its Kane energy 2|p|²/m is under 0.01 eV. The first transition at that point whose mean Kane energy is 1 eV or more lies 0.94 eV higher.", "Some polarisation reaches 1 per μm at 0.59 eV, and at 0.75 eV all of them do, a spread of 0.16 eV. By axis, it is first reached at 0.75 eV along a, 0.59 eV along b and 0.63 eV along c. In between, the strongest absorption falls back to 1.6 per μm, at 0.74 eV.", "Up to 7 eV, the mean ε₂, smoothed by 0.1 eV, has a peak of 22 at 2.2 eV.", "Light of 589 nm lies above the direct gap, so the index there is the real part of a complex one, which we haven't tested and which can change fast with the wavelength. The mean index doesn't rise from 656 nm to 486, where it is 4.44 and 3.08, so it has no Abbe number.", "Sunlight (AM1.5G) offers 67.1 mA/cm² above the band gap of 0.38 eV, of which a film 500 nm thick on a mirror, with no reflection at its front, absorbs 58.4 by direct transitions. With only the radiative loss of a perfect absorber with that gap, a film's efficiency would be 7.4%.", "The onsets share the error of HSE06's gap. In our tests on 27 semiconductors to which it gave under 1 eV, HSE06 missed the measured gap by 0.2 eV on average.", "The remaining notes are on the crystal's structure and ground state.", "In r²SCAN, a gap as narrow as this crystal's is often half the real one, or less."]}, "run_times": {"this_property": ["HSE06 single point with band energies, 4 runs (11 atoms, 48 k-points): from 27 s (bands at 3 k-points) to 31 s (bands at 6 k-points) on 16 vCPUs (AMD EPYC), summing to 2.0 min.", "r²SCAN single point with independent-particle optics (11 atoms, 96 k-points, 48-point k-mesh for the optics, 167 bands, k·p interpolation between the k-points): 1.7 min on 4 vCPUs (AMD EPYC).", "r²SCAN single point with independent-particle optics (11 atoms, 96 k-points, 1 k-point for the optics, 51 empty bands): 35 s on 4 vCPUs (AMD EPYC).", "Together these used 41 vCPU-minutes."]}}